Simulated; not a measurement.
{"formula": "SrLa2WO7", "space_group": "P2_1/c", "property": "vacancy", "of": {"defect": "W vacancy", "charge": 0}, "method": {"name": "r²SCAN supercell, relaxed in a fixed cell", "program": "dft", "known_error": "In 25 pure metals the vacancy's energy was 0.3 eV from the measured one on average and up to 1.1 eV off, and five vacancies other than O's in compounds with a gap were 0.2 to 1.1 eV too low; no alloy or metallic compound was checked, and of magnetic compounds only two oxides, whose O vacancies were 0.3 and 0.9 eV too high."}, "notes": ["Only the neutral defect was calculated, though in a crystal with a gap a charged one may cost less.", "The values leave out spin–orbit coupling.", "The remaining notes are on the crystal's structure and ground state.", "In a wide-gap oxide of Ti, V, Nb, Ta, Mo or W, the gap in r²SCAN is typically 0 to 15% below the measured edge of absorption, by our tests."], "caution": "Some of these results are doubtful; see the notes after them.", "structure": {"cell": {"a": 8.849, "b": 5.786, "c": 12.675, "beta": 105.13}, "sites": [["Sr", "4e", 0.011, 0.0142, 0.365], ["La", "4e", 0.2991, 0.515, 0.4173], ["La", "4e", 0.4297, 0.014, 0.6306], ["W", "4e", 0.212, 0.0382, 0.1646], ["O", "4e", 0.0009, 0.5538, 0.3353], ["O", "4e", 0.1809, 0.2441, 0.0359], ["O", "4e", 0.1941, 0.7266, 0.5748], ["O", "4e", 0.2412, 0.1584, 0.7412], ["O", "4e", 0.259, 0.6139, 0.8022], ["O", "4e", 0.4359, 0.0533, 0.178], ["O", "4e", 0.4951, 0.2411, 0.4896]], "relaxed_in": "r²SCAN", "starting_structure": "a calculated one from the Materials Project"}, "values": {"formation_energy_with_its_atom_put_in_its_element_eV": null, "element_as": null, "change_of_net_moment_muB": null}, "ground_state": {"method": "r²SCAN", "program": "dft", "energy_above_hull_meV_per_atom": 0, "magnetic_order": "none"}, "notes_on_the_results": {"notes": ["Those differ slightly, which adds to the error of any difference between the runs, and can by itself fail a check.", "Its energy isn't settled. Of the 49 atoms over 5.0 Å away, it moves 3 by more than the 0.5 Å that is allowed. The largest such move is O's 0.55 Å, so the supercell may be too small for it, or the crystal unstable. In a supercell of 88 atoms that repeats every 10.6 Å, the calculation gave 14.38 eV for the vacancy, against bcc W (space group Im-3m). A lone vacancy's energy in this crystal may be very different, so nothing here counts as a value. A learned potential (PET-OMat) gave DFT its first guess. Ten further starting structures for DFT had a new bond or two between the vacancy's anions, or one anion moved into the empty site. One of the first kind gave the lowest form."]}, "run_times": {"this_property": ["The learned potential PET-OMat, relaxations of a supercell with a vacancy (87 atoms, 1 defect position): 2.6 min on 16 vCPUs (AMD EPYC).", "r²SCAN relaxation in a fixed cell, 17 runs (9 k-points): from 60 s (88 atoms, 7 steps) to 5.7 min (87 atoms, spin-polarised, 13 steps) on 16 vCPUs, summing to 62 min.", "r²SCAN single point, 27 runs: from 13 s (44 atoms, 18 k-points) to 4.3 min (87 atoms, 9 k-points, spin-polarised) on 16 vCPUs, summing to 45 min.", "r²SCAN relaxation in a fixed cell (87 atoms, 9 k-points, spin-polarised, 13 steps): 59 min on 16 vCPUs (Intel Xeon).", "r²SCAN single point, 2 runs (87 atoms, 9 k-points, spin-polarised): 5.4 to 10 min each on 16 vCPUs (Intel Xeon).", "Together these used 49 vCPU-hours.", "Its runs, timed or not, include those on the perfect crystal, but not any shared ones behind its element's energy."]}}